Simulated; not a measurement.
{"formula": "PdCuAg2", "space_group": "P4/mmm", "property": "orbital make-up of the electronic states", "method": {"name": "r²SCAN, with Löwdin's projections of the states", "program": "our DFT code", "known_error": "In our tests on 61 crystals, our DFT code and VASP agreed within 0.05 eV on a centre and 1 point on a share nine times in ten, but another choice of orbitals often changes a share by 10 to 60% of itself, and typically moves a centre by 0.1 eV, or by 0.3 for an early metal's d and 0.7 for a metal's p."}, "notes": ["Our DFT code projects the states on free atoms' orbitals, made orthogonal by Löwdin's method, and our own script averages over energy, so counts and shares are approximate.", "A shell's centre is the mean energy of the middle 80% of its filled states, over all its element's atoms, and its marks are the means around their 10% and 90% points. Its count includes its share of the bonds, so a formally empty shell has one too.", "Energies are from the Fermi level, and states are counted down to −12 eV. A shell may have gaps between its marks, so its centre is a mean and needn't be a level. Weight in a distant band can pull a mark far out, and the centre too.", "Densities of states are of both spins, and are converged to about 5%, except beside narrow peaks and in dips. Those at the Fermi level are averaged over about 0.1 eV, so beside a steep edge they take in its tail."], "caution": "Some of these results are doubtful; see the notes after them.", "structure": {"cell": {"a": 3.9, "c": 4.01}, "sites": [["Pd", "1a", 0, 0, 0], ["Cu", "1c", 0.5, 0.5, 0], ["Ag", "2e", 0, 0.5, 0.5]], "relaxed_in": "r²SCAN", "starting_structure": "a calculated one from the Alexandria database"}, "values": {"filled_shells": {"Pd 4d": {"electrons_per_atom": 9.5, "centre_eV": -2.25, "lower_mark_eV": -4.8, "upper_mark_eV": -1.1}, "Cu 3d": {"electrons_per_atom": 9.8, "centre_eV": -2.11, "lower_mark_eV": -3.4, "upper_mark_eV": -1.3}, "Ag 4d": {"electrons_per_atom": 9.9, "centre_eV": -4.66, "lower_mark_eV": -5.9, "upper_mark_eV": -2.6}}, "states_at_the_fermi_level_per_eV_per_atom": 0.33, "mean_states_per_eV_per_atom_in_ranges_from_the_fermi_level": {"−1.5 to 0 eV": 1.01, "−0.3 to 0 eV": 0.31, "0 to 0.3 eV": 0.29, "0 to 1.5 eV": 0.23}, "shares_at_the_fermi_level_percent": {"Pd 4d": 15, "Cu 3d": 13, "Ag 4d": 9, "the rest": 63}, "states_at_the_fermi_level_per_eV_per_atom_of_its_element": {"Pd 4d": 0.2, "Cu 3d": 0.17, "Ag 4d": 0.061}}, "ground_state": {"method": "r²SCAN", "program": "our DFT code", "energy_above_hull_meV_per_atom": 70, "magnetic_order": "none"}, "notes_on_the_results": {"notes": ["Within 1.5 eV of the Fermi level the density of states, per eV and atom and averaged over about 0.1 eV, is highest (2.84) at the lower end of that range. Within 1.5 eV of the Fermi level it is lowest (0.17) at +0.80 eV.", "The rest of the states lies in shells that aren't named, such as most elements' outer s, or in no orbital, as between the atoms. At the Fermi level it is so large that the named shells are a poor description. Most metals' empty p shells aren't projected on, so their neighbours' counts and shares take in part of that weight."]}, "run_times": {"this_property": ["Our DFT code, r²SCAN single point with density of states (4 atoms, 9×9×9 k-mesh, 4,624-point k-mesh for the density of states): 25 s on 4 vCPUs (Intel Xeon)."]}}